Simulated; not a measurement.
{"step": "Si2H6* + F* → SiH3SiH2* + HF*", "face": "MnP-type RhSi(011)", "about": "Part of a network of reactions for the thermal atomic layer deposition of RhSi on itself. The slab was cut from the crystal at rev-vdW-DF2's lattice (a = 5.570, b = 3.107, c = 6.393 Å), and is 7.0 Å thick, with its lowest 50% of atoms held and Si outermost. In rev-vdW-DF2 it had the lowest surface energy of 38 endings of 9 low-index faces that aren't polar, each in its smallest cell, at chemical potentials midway between those of the film's equilibria with its two neighbouring solids. In rev-vdW-DF2's tests of this slab with Cl, CO and an adatom, a finer k-mesh than the energies' moved an energy of adsorption by up to 0.02 eV (1.2%), and more held layers by 0.05 eV (3.8%), where the percentages are of those energies' mean size. The film is taken to be this form of the crystal, though it may grow in another, or be amorphous.", "method": "Plane-wave PAW DFT in our DFT code. rev-vdW-DF2 made the structures and vibrations, from starts that learned potentials proposed, and r²SCAN+rVV10, optB88-vdW and RPBE are single points on those structures. optB88-vdW is close kin to rev-vdW-DF2, so their agreement shows little, and RPBE has no dispersion, so it binds large fragments too weakly. A star marks what is adsorbed. Each fragment is alone in its cell on a clean face, where a film that grows is crowded and rough. Energies are electronic, with no zero-point energy unless they say so. The slab is Rh48Si48, with its lowest 48 atoms held, in a cell of 1.58 nm² by 25 Å, with a dipole correction. Its k-mesh is 2×2 shifted for structures and 2×2 shifted for energies, which are extrapolated from a Gaussian smearing of 0.2 eV. Each energy had a search for lower electronic states. rev-vdW-DF2's also tested for a magnet, and the other methods have spin only where it found one. Wavenumbers are with the slab held still, so by the reduced mass the stretch of a bond to one of its atoms is too low, by up to about half where that atom is much the lighter. Reactants and products are each at their lowest found, and apart, from runs that aren't among those timed here. For a metal complex that any cycle doses, a whole silane, H2, O2, O3 and N2O, that is only among the forms in which it lands from the gas. Atoms count as bonded within 1.22 times the sum of their covalent radii plus 0.1 Å, and hollows of different stacking aren't told apart.", "search": "The learned potential PET-MAD began 36 scans and 80 guesses with the bonds half made, and refined the lowest, which it also tried at 24 other places. Another learned potential climbed from 32 copies of the lowest tops. A second search began from a low pose of Si2H6* that DFT had relaxed. DFT tried 2 of the lowest paths, and a lower one may exist. Moves between sites and conformers are taken to be faster than the step. One calculator jumped between all these structures, which is the likely cause of any warning on its trajectory's energy.", "known_errors": ["Against 15 barriers of small molecules on Ru, Rh, Ir and NiAl, derived from measurements (three are those of functionals that match molecular beams, one of them RPBE), the mean absolute error was 0.41 eV (46% of the mean size) in rev-vdW-DF2, 0.50 (55%) in r²SCAN+rVV10, 0.35 (39%) in optB88-vdW and 0.16 (18%) in RPBE. On average rev-vdW-DF2 put the 7 from the gas 0.56 eV (77%) too low, the 5 splittings on the surface 0.29 eV (31%) too low and the 3 recombinations 0.28 eV (22%) too high. In rev-vdW-DF2, 29 differences between them of over 0.2 eV (0.87 on average) were 58% off, and 86% had the right sign. So rev-vdW-DF2 missed our pass mark (0.2 eV and 25%, with differences under 50% off and 85% right in sign). RPBE met it. Trends between faces are barely tested. No measured case had a halogen, a precursor or a large ligand, or was on Mo or a silicide.", "A random 162 steps were searched again on PET-MAD alone, about three times as hard and from another seed. In rev-vdW-DF2 its top was over 0.1 eV lower (about 14% of a typical barrier) in 24, and that much higher in 11. Only 10 of the lower ones were converged saddles that lead to the products, and those were at most 0.5 eV lower.", "As a test of the program alone, VASP made r²SCAN+rVV10 single points on the same structures for 1099 steps of smaller fragments without spin. Its barriers differed from our DFT code's by a mean 0.004 eV (0.6% of their mean size), and by at most 0.03."], "outcome": "On the lowest proposed path DFT couldn't converge this step's saddle, so the barrier is only an estimate, which may be too high or too low. The top is no stationary point: DFT relaxed it with its reacting coordinates held where PET-MAD's path was highest, and with springs on any other bond within the adsorbate that was about to part. ", "in_rev-vdW-DF2": {"apart": {"Si2H6*": "Si to 2 Rh and 1 Si (×2); H to 1 Rh (×2)", "F*": "F to 1 Si", "HF*": "no bond to the slab", "SiH3SiH2*": "Si to 2 Rh; Si to 1 Rh and 1 Si; H to 1 Si"}, "at_the_top": {"bonds_to_the_slab_Å": {"Si1–Rh(s)": [2.39, 2.52], "Si1–Si(s)": [2.72], "H3–Si(s)": [1.71]}, "own_bonds_Å": {"Si1–H2": 1.5, "Si1–H3": 1.73, "Si1–Si5": 2.39, "Si5–H6": 1.51, "Si5–H7": 1.49, "Si5–H8": 1.5, "H4–F9": 0.93}, "bader_charge_e": -0.08, "bader_charges_e": {"Si1": 1.27, "H2": -0.63, "H3": -0.65, "H4": 0.69, "Si5": 1.92, "H6": -0.67, "H7": -0.64, "H8": -0.64, "F9": -0.73}, "work_function_eV": {"clean": 4.84, "with_it": 4.72}, "d_band_centre_of_the_bonded_atoms_when_clean_eV": -2.06, "largest_move_of_a_slab_atom_Å": 0.16, "wavenumbers_cm-1": "367i 207i 51 68 72 98 116 123 173 239 253 408 451 468 518 688 729 842 899 905 986 1279 2046 2077 2115 2179 3879", "structure_Å": "Si1 0.00 0.00 1.34; H2 0.10 1.12 2.35; H3 -1.63 -0.49 1.64; H4 3.15 -0.93 2.82; Si5 0.45 -1.85 2.78; H6 1.92 -2.20 2.91; H7 -0.26 -3.10 2.39; H8 0.01 -1.42 4.14; F9 3.59 -0.11 2.74; Rh(s) -0.47 0.89 -0.82; Rh(s) 1.52 -1.03 -0.39; Si(s) -2.42 -0.29 0.14"}}, "run_times": ["a search for a fragment's poses with the learned potential PET-MAD (104 atoms): 358 s on 16 vCPUs (AMD EPYC).", "a search for a step's saddles with the learned potential PET-MAD, 2 runs (105 atoms): 5,499 to 6,485 s each on 16 vCPUs (Intel Xeon).", "rev-vdW-DF2 search for a saddle and its ends in our DFT code, with the learned potential PET-MAD choosing the steps, 2 runs (105 atoms): 3,434 to 7,754 s each on 16 vCPUs (AMD EPYC, Intel Xeon).", "rev-vdW-DF2 relaxation of a slab in our DFT code (96 atoms): 34 s on 16 vCPUs (AMD EPYC).", "rev-vdW-DF2 single point on a slab in our DFT code, with a search for lower electronic states, 3 runs (96 to 105 atoms): 30 to 274 s each on 16 vCPUs (AMD EPYC).", "r²SCAN+rVV10 single point on a slab in our DFT code, with a search for lower electronic states, 2 runs (96 to 105 atoms): 138 to 668 s each on 16 vCPUs (AMD EPYC, Intel Xeon).", "optB88-vdW single point on a slab in our DFT code, with a search for lower electronic states, 2 runs (96 to 105 atoms): 26 to 195 s each on 16 vCPUs (AMD EPYC, Intel Xeon).", "RPBE single point on a slab in our DFT code, with a search for lower electronic states, 2 runs (96 to 105 atoms): 19 to 90 s each on 16 vCPUs (AMD EPYC, Intel Xeon).", "searches for saddles and their ends with a learned potential, and not DFT (105 atoms): 13 s on one shared H100.", "rev-vdW-DF2 force constants of an adsorbate by finite differences in our DFT code, 2 runs (105 atoms): 382 to 2,482 s each on 16 vCPUs (AMD EPYC, Intel Xeon)."]}